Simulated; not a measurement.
{"formula": "KO2", "space_group": "Immm", "property": "an error bar on a formation energy", "method": {"name": "BEEF-vdW's ensemble, starting from the crystal as relaxed in r²SCAN", "program": "VASP 6.6.1", "settings": {"compare": "elements"}, "run_in": "BEEF-vdW", "as_run": ["Energies in BEEF-vdW, by VASP. Each spread is one standard deviation over its ensemble of functionals, with the structures and densities held.", "The crystal was relaxed again in BEEF-vdW, from its ground state's magnetic order, and its volume grew by 11.9%."], "by_quantity": ["formation energy: BEEF-vdW, with its ensemble's spread"], "in_general": "The crystal, its elements and competing phases are relaxed in BEEF-vdW, a trained functional with an ensemble of variants (Wellendorff et al., 2012). Of our 124 nonmagnetic compounds, 65% had a measured enthalpy within one spread. BEEF-vdW's formation enthalpies were 0.18 eV per atom too shallow for insulators, 0.12 for carbides, nitrides and borides, and about right for intermetallics. The spread misses errors that all variants share, as in NiO. VASP gives the energies, their parts, forces and stresses, and ASE makes the ensemble's members from the parts. Our own scripts step the structures to their minima, take differences between phases, and work out the members' spread and shares.", "caveats": ["The ground state's runs didn't search the filling of the open d or f shell, so a state of lower energy, perhaps with a gap, may have been missed."]}, "notes": ["Energies in BEEF-vdW, by VASP. Each spread is one standard deviation over its ensemble of functionals, with the structures and densities held.", "It wasn't set against any competing phase.", "All the ensemble's functionals are GGAs, so its spread leaves out what a U or exact exchange would do to d or f electrons with moments. Our 124 test compounds had no moments."], "caution": "Some of these results are doubtful; see the notes after them.", "values": {"formation_energy_in_BEEF-vdW_in_eV_per_atom": "-0.937 (relaxed again to a volume 12% larger than its ground state's)", "spread_of_the_formation_energy_over_BEEF-vdW's_ensemble_in_eV_per_atom": "0.17 (relaxed again to a volume 12% larger than its ground state's)"}, "structure": {"cell": {"a": 3.688, "b": 4.07, "c": 6.714}, "sites": [["K", "2a", 0, 0, 0], ["O", "4i", 0, 0, 0.4007]], "relaxed_in": "r²SCAN", "starting_structure": "a measured one from the Crystallography Open Database"}, "notes_on_the_results": {"notes": ["The crystal was relaxed again in BEEF-vdW, from its ground state's magnetic order, and its volume grew by 11.9%.", "Formation energy: −0.937 eV per atom, with a spread of 0.170, from bcc K (space group Im-3m) and O₂ molecules.", "In BEEF-vdW the crystal relaxed again to a volume 12% larger than its ground state's. So a difference from a value for the ground state's structure may be partly the structure's."], "on_the_method": {"uncertainty_of_the_calculation": {"formation energy": "0.17 eV per atom"}}}, "run_times": {"this_calculation": ["VASP, BEEF-vdW single point, 2 runs (6 atoms, spin-polarised): 31 s (60 k-points, light settings) and 2.7 min (450 k-points) on 16 vCPUs (Intel Xeon).", "The learned potential PET-OMat, finite-difference Hessian to precondition DFT's relaxation (6 atoms): 20 s on 4 vCPUs (AMD EPYC).", "VASP, BEEF-vdW relaxation (6 atoms, 192 k-points, spin-polarised, 8 steps): 17 min on 16 vCPUs (Intel Xeon).", "VASP, BEEF-vdW single point with its error ensemble, 3 runs: from 21 s (1 atom, 12×12×12 k-mesh) to 4.4 min (2 atoms, 1 k-point, spin-polarised) on 16 vCPUs, summing to 7.4 min.", "Together these used 7.3 vCPU-hours."]}}